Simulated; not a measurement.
{"formula": "Ti2Cu3", "space_group": "Cmcm", "property": "altermagnetism and spin splitting", "method": {"name": "r²SCAN", "program": "dft", "known_error": "Its classing of a given order agreed with a second analysis for all 137 antiferromagnets in our tests, so it is as sure as the calculated order and structure."}, "notes": ["In the calculated order, spins are parallel out to 4.47 Å, and opposed in all of the Ti–Ti pairs at 4.56 Å and in half at 4.60 Å. The real crystal's pattern can be another.", "The remaining notes are on the crystal's structure and ground state.", "r²SCAN can give a metal moments that are too large, or that the real one lacks, and can choose the wrong order."], "caution": "The crystal's structure or ground state is in some doubt; see the notes after the results.", "structure": {"cell": {"a": 13.499, "b": 4.602, "c": 4.369}, "sites": [["Ti", "8g", 0.1027, 0.2011, 0.25], ["Cu", "4c", 0, 0.6775, 0.25], ["Cu", "8g", 0.2053, 0.6808, 0.25]], "relaxed_in": "r²SCAN", "starting_structure": "a calculated one from the Alexandria database"}, "values": {"is_altermagnet": false, "largest_spin_moment_within_a_sphere_μB": 0.65}, "ground_state": {"method": "r²SCAN", "program": "dft", "energy_above_hull_meV_per_atom": 23, "magnetic_order": "antiferromagnetic"}, "notes_on_the_results": {"notes": ["It isn't an altermagnet, since a translation takes one spin's atoms to the other's, which makes the two spins' bands the same at every k-point. None of the orders that were searched is one.", "The remaining notes are on the crystal's structure and ground state.", "Another structure of this formula, a measured one (COD 1525232) in space group P4/nmm, lies 22 meV per atom below the crystal."]}}